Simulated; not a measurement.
{"formula": "NaLiBe2F6", "space_group": "C2/c", "property": "spin–orbit splittings at the band edges", "method": {"name": "r²SCAN with spin–orbit coupling", "program": "dft", "known_error": "In our tests on 11 semiconductors with no atom heavier than tellurium, r²SCAN's split-off energies were typically 5% under the measured ones (in Carrier and Wei, arXiv:cond-mat/0403409), while its gaps are usually too narrow, and its spin splittings have had only one test against measurement (Sakano et al., arXiv:1205.3005)."}, "notes": ["The bands, and so the gap, were made self-consistent with spin–orbit coupling, with no atom moved.", "The crystal has an inversion, which with time reversal keeps every level twofold, so no band's spins are split.", "Coordinates of k are in the reciprocal axes of the conventional cell.", "The remaining notes are on the crystal's structure and ground state.", "The gap of a halide in r²SCAN is typically 25 to 35% too narrow, by our tests."], "caution": "The crystal's structure or ground state is in some doubt; see the notes after the results.", "structure": {"cell": {"a": 9.498, "b": 9.421, "c": 5.196, "beta": 109.8}, "sites": [["Na", "4e", 0, 0.1053, 0.25], ["Li", "4e", 0, 0.7666, 0.25], ["Be", "8f", 0.1955, 0.4178, 0.2044], ["F", "8f", 0.1157, 0.2782, 0.1052], ["F", "8f", 0.1317, 0.0943, 0.69], ["F", "8f", 0.1511, 0.4763, 0.4527]], "relaxed_in": "r²SCAN", "starting_structure": "a calculated one from the Alexandria database"}, "values": {"r²SCAN_gap_without_the_coupling_eV": 8.51, "r²SCAN_gap_with_the_coupling_eV": 8.51, "valence_top_at": "zone-boundary point k = (0, 1, 0)", "conduction_bottom_at": "Γ", "valence_spin_splitting_meV": 0, "valence_spin_splitting_coefficient_α_eV_Å": 0, "conduction_spin_splitting_meV": 0, "conduction_spin_splitting_coefficient_α_eV_Å": 0}, "ground_state": {"method": "r²SCAN", "program": "dft", "energy_above_hull_meV_per_atom": 22, "magnetic_order": "none"}, "notes_on_the_results": {"notes": ["Without the coupling, neither edge is a threefold level that lies clear of the other bands, so no split-off energy is given.", "The remaining notes are on the crystal's structure and ground state.", "The crystal lies 22 meV per atom above another structure of this formula, one from our own calculations in space group C2/c too but with its atoms arranged differently."]}, "run_times": {"this_property": ["r²SCAN+SOC single point with band energies (20 atoms, 45 k-points, with a search for the band edges over many further k-points): 6 s on 16 vCPUs (AMD EPYC)."]}}